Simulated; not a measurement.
{"formula": "TiNbPd", "space_group": "P-3m1", "property": "Bader charges", "method": {"name": "r²SCAN, with Bader's analysis of the density", "program": "our DFT code", "known_error": "In our tests on over 100 crystals, our DFT code's and VASP's mean charges of an element differed by 0.01 e in the median, and by about 0.3 e at most, in perchlorates, where our DFT code's match a calculation with all the electrons."}, "notes": ["A Bader charge is not an oxidation state: in a salt it's usually smaller, and in an alloy it also counts how the atoms share the space.", "Our own script averages the atoms' charges, and gives any maximum of the density on a bond between two like atoms of a non-metal or metalloid to those atoms.", "Electrons between the atoms, as in an electride, count as an atom's unless the density has a maximum there."], "structure": {"cell": {"a": 4.42, "c": 5.697}, "sites": [["Ti", "2c", 0, 0, 0.2442], ["Nb", "2d", "1/3", "2/3", 0.4052], ["Pd", "2d", "1/3", "2/3", 0.9011]], "relaxed_in": "r²SCAN", "starting_structure": "a calculated one from the Alexandria database"}, "values": {"mean_charges_e": {"Ti": 1.07, "Nb": 0.14, "Pd": -1.21}, "mean_basin_volumes_Å3": {"Ti": 11.3, "Nb": 17.3, "Pd": 19.6}}, "ground_state": {"method": "r²SCAN", "program": "our DFT code", "energy_above_hull_meV_per_atom": 67, "magnetic_order": "none"}, "run_times": {"this_property": ["Our DFT code, r²SCAN single point with Bader charges (6 atoms, 972 k-points): 20 s on 4 vCPUs (Intel Xeon)."]}}